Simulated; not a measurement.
{"title": "Selective deposition: Ru(tmm)(CO)₃ [tricarbonyl(trimethylenemethane)ruthenium] on a layer of the inhibitor EtSH [ethanethiol] on bare TiN(100)", "layer": {"each_molecule_binds_by": "EtSH → C₂H₅S* + ½ H₂", "note": "The layer is taken as given here, whether or not it would form and last at a process's temperature."}, "notation": "A star marks what is bound to the surface, and an inhibitor's group is written as its formula in square brackets.", "series": [{"series": "Selective deposition: Ru(tmm)(CO)₃ [tricarbonyl(trimethylenemethane)ruthenium] on a layer of EtSH [ethanethiol] on each surface", "what_changes": "the surface"}, {"series": "Selective deposition: each precursor on a layer of EtSH [ethanethiol] on bare TiN(100)", "what_changes": "the precursor"}, {"series": "Selective deposition: Ru(tmm)(CO)₃ [tricarbonyl(trimethylenemethane)ruthenium] on a layer of each inhibitor on bare TiN(100)", "what_changes": "the inhibitor"}], "method": {"slab": "The slab was cut from the bulk crystal, with 4 atomic layers. The lowest 2 are held at the bulk's places. Its pattern was then repeated in a wider cell. Learned potentials proposed the layer's packing. For this record DFT relaxed all but the 80 held atoms of the slab's 232 (Ti₈₀C₁₈H₄₅N₈₀S₉), in a periodic cell of 13.36 by 13.36 Å at 90° (1.78 nm²) that is 30 Å high. Those atoms and that height are the full layer's.", "dft": "Plane-wave PAW DFT, with a cutoff of 540 eV (around which the plane waves fade out), a 2×2 mesh of k-points shifted from Γ by 0.5 and 0.5 of a step, Gaussian smearing of 0.2 eV and a dipole correction. Each gas is one molecule in a box, at the same cutoff. Structures were converged on r²SCAN+rVV10's own forces, to 0.05 eV/Å, or at worst 0.1, unless a doubt says otherwise, by our optimiser, in which a learned potential only chooses the next point. Each energy is then a single point with a search for lower electronic states, magnetic ones included. The values in optB88-vdW and rev-vdW-DF2 are such single points on r²SCAN+rVV10's structures, and not those methods' own minima or saddles.", "search": "The structures were proposed by the potential PET-MAD (PET-MAD-S 1.6, learned from r²SCAN without spin), with D3(BJ) added. For binding, the whole precursor was dropped on the layer from up to 22 starts, and the lowest were briefly annealed with the layer. A reaction's own start counts as bound too, unless the potential's way in to it has a hump that would hinder it. A lower start behind such a hump is noted, or listed as a reaction if it binds by over 1.8 eV. Each search's energies count from the lowest, in DFT, of a few forms of the layer alone, among them any lower one that it had itself made. These reactions were searched, unless a note says otherwise: the sort that is fastest on the clean face and up to two others, at the roomiest places that the layer leaves, and the likeliest of a few sorts of attack on the inhibitor. For each, the precursor was lowered into the layer from up to 22 starts, held with its bonds half made, and annealed. The lowest structures were climbed to saddles, or scanned along those bonds. Where the top was low, the precursor was also drawn back out by stages, to look for a higher point on its way in. DFT then converged the best path's top and its products, but didn't follow the path between them. A saddle has a negative curvature in DFT along the reacting bonds, and may have soft unstable motions besides. Where none was reached, the top is a structure that springs held, without the springs' energy, which can lie above or below the true saddle. Where the way in has a top too, the values are for the one whose free energy at 500 K is estimated to be higher, and each rate takes whichever is higher by its own method and temperature. Where DFT's top came out low enough for the way in to matter, that way was searched again, and its hump is given if DFT has it over 0.1 eV above the top. A second learned potential also annealed some of the best structures, and its structure is used where DFT found that clearly lower. Where that had lowered a saddle much, its products were also relaxed from there, and are given if they're clearly lower. A lower pose or path, or another reaction altogether, may exist.", "warnings": "The optimiser's points go through the program's interface for dynamics, which can warn of a trajectory's energy whenever the search jumps to an unrelated structure. A real change of electronic state at a given structure shows against its single point, and is then listed as a doubt.", "states": "All of these are r²SCAN+rVV10's, unless a key names another method. An atom's number is its place in the cell, and a bonded neighbour is any atom within about 1.3 times the sum of the covalent radii, which at a saddle can be a mere contact. Energies count from the surface before the step, with any arriving gas far away. The dipole is the whole cell's, and is positive where its positive end is on top. The room above a site is the mean distance to the inhibitors' nearest heavy atom from points 1.5, 3 and 4.5 Å above it, each counted up to 6 Å. Positions are those of the precursor and the atoms that hold it, with the vacuum along +z.", "rates": "Rates are by transition-state theory, from each named method's energies on r²SCAN+rVV10's structures, with a value for each temperature. The spread is the range of the methods' logarithms. rev-vdW-DF2 and optB88-vdW are close kin, so their agreement shows little. Gases are ideal, with their translation, rigid rotation, symmetry number and spin. Estimated vibrations come from a rule of ours, which turns a gas's rigid motions into soft vibrations and is fitted to calculated ones, so their prefactors are only typical ones. On 919 calculated states, most of them outside that fit, it misses the free energy's thermal part by 12% on average (about 13-fold in a rate at 280 °C), and by far more with bulky ligands, so it's shifted to match a like calculated state where there is one. For a bulky precursor that is bonded or reacting on an insulator's layer, that shift instead comes from fits of ours to how tightly its structure is held, made on about 4,000 calculated states. With each face left out in turn, they miss those states' thermal part by 5% on average (about threefold in a rate at 250 °C). They're less sure in the most crowded states, and at a top that is no saddle. On a conductor's layer the same fits are used, and are less sure, since they were made on insulators. They're corrected there by half of their mean miss on the clean face, for that precursor or else for others. Every site is taken to cover 0.2 nm², to match the calculated one, to ignore its neighbours and to trap each molecule that strikes it while it's empty. Desorption follows from that by detailed balance. “At once” marks a constant over kT/h, about 10¹³ s⁻¹, where this theory fails and no spread is given. A reaction's rate is how fast an unreacted site is converted for good, if that were its only reaction. A product can fall back until its by-product leaves, or until a further step uses it up, which is assumed to take a second. Only the time that a site spends unreacted is counted, so a rate can exceed that step's. The rate includes the wait for a molecule, so it can't exceed the collisions, and methods that all reach that limit may still differ on the barrier. Tunnelling, other conformers and a weakly bound molecule's free gliding are left out, so the spread isn't the whole error. These are single steps on an ideal face, and not rates of growth."}, "known_errors": ["A second check judged r²SCAN+rVV10's mean errors by pass marks that we fixed beforehand. Its measurements are mostly of small molecules, and its desorptions mostly of weakly bound ones, near 200 K. The 55 free-energy barriers to desorption from metals were 22% off, mostly too high, which passes, but is no better than guessing one value for all (rev-vdW-DF2 was 30% off, mostly too low, and misses). Without Au and Ag r²SCAN+rVV10's error is 32%, which would miss. The 31 on bare oxides and graphite were 18% off, which passes (rev-vdW-DF2 was 29% off, and misses). The 20 prefactors of desorption were 1.5 decades off, mostly too high, which only just passes, but is no better than guessing one value for all. The 16 free-energy barriers to a first reaction on metals were 26% off, mostly too low, which misses (rev-vdW-DF2 was 26% off, mostly too low, and misses). The 14 free-energy barriers to a layer's decomposition on metals were 51% off, mostly too high, which misses, and is no better than guessing one value for all (rev-vdW-DF2 was 50% off, and misses). The worst was four times too high, in a perfect layer that left its fragments no free site, and 3 more layers gave no value. The 10 chances that a precursor reacts at a collision were 4.2 decades off, too high in 8, which misses, and is no better than guessing one value for all (rev-vdW-DF2 was 4.0 decades off, too high in 8, and misses). About half of those references are our estimates from the dose that saturates a face, whereas the calculation is for its best site. The 12 chances that H₂ or CH₄ reacts at a collision with a metal were 1.6 decades off, too high in 12, which passes (rev-vdW-DF2 was 1.0 decades off, too high in 10, and passes). The 43 full layers' densities were 27% off, which misses. On metals the outcome was right for 42 of 43 molecules that react on heating, and 18 of 27 that leave whole, which misses. Another 5 of its slowest cases hadn't ended. No rate was checked for a precursor of Mo, Ru or Hf, on a native oxide, or for any precursor on a layer.", "The layer is one packing in a small periodic cell, on an ideal slab, and a missing molecule repeats in every cell. A real layer has a range of gaps, and boundaries and dirt, and can spread aside to make room. A co-reactant can also change it, as by hydrolysing a silane's remaining ligands. So these numbers don't say whether a real film grows. No barrier in a layer has been checked against a measurement.", "Forty cases on layers were searched again, from another seed and with twice the effort. In r²SCAN+rVV10, 76 bound states moved by 0.06 eV on average (5% of the binding), and three were lower by 0.2 to 0.9 eV. 126 reactions' tops moved by 0.15 eV (13% of their mean distance from the gas's level): 12 were lower by 0.2 to 1.3 eV, and 14 higher by 0.2 to 1.0. Both searches share their potentials and their rules for sites, and can miss the same path.", "Outside the rates, energies are electronic ones, extrapolated to no smearing, with no zero-point, thermal or entropy terms and no spin–orbit coupling. They hold for this slab and coverage, and the slab's size wasn't varied for this case.", "These are calculated steps on ideal slabs, and no forecast of whether or where a film grows, even where the methods agree. A rule that we built on such steps called 22 of 50 published cases of selective deposition rightly (44%), where always saying “no selectivity” gets 25."], "on_the_layer_with_one_molecule_missing": {"the_layer_alone": {"room_above_the_roomiest_site_Å": 3.3, "work_function_eV": 4.16, "dipole_e_Å": -1.63}, "binding": {"value": {"quantity": "adsorption energy of the whole precursor, which is negative where it binds", "eV": {"r²SCAN+rVV10": -1.06, "optB88-vdW": -1.16, "rev-vdW-DF2": -0.84}, "agreement": "The slab's 3 methods with dispersion agree on the sign, and span 0.32 eV, or 30% of r²SCAN+rVV10's value."}, "held_by": "bonding of its O to the face's Ti", "shortest_distances_Å": {"its O to the face's Ti": 2.22}, "height_of_its_Ru_above_the_undisturbed_layer's_highest_heavy_atom_Å": 0.6, "bader_charge_of_the_bound_molecule_e": -0.06}, "reactions": [{"sort": "scission of its Ru–CO bond", "equation": "Ru(tmm)(CO)₃ → Ru(tmm)(CO)₂* + CO*"}, {"sort": "an attack at a lone pair of the inhibitor's S", "equation": "[C₂H₅S]* + Ru(tmm)(CO)₃ → [C₂H₅S]Ru(tmm)(CO)₂* + CO", "outcome": "DFT converged a saddle. On the way in between the inhibitors, the potential found no hump that lay above both its own top of the reaction and a level 1.1 eV under the gas.", "doubts": ["Some of these results are doubtful; see the notes after them."], "values": [{"quantity": "energy of the saddle, from the layer and the gas apart", "eV": {"r²SCAN+rVV10": 0.71, "optB88-vdW": 0.5, "rev-vdW-DF2": 0.74}, "agreement": "The slab's 3 methods with dispersion agree on the sign, and span 0.24 eV, or 34% of r²SCAN+rVV10's value."}, {"quantity": "barrier, from the bound precursor to the saddle", "eV": {"r²SCAN+rVV10": 1.77, "optB88-vdW": 1.66, "rev-vdW-DF2": 1.58}, "agreement": "The slab's 3 methods with dispersion span 0.19 eV, or 11% of r²SCAN+rVV10's value."}, {"quantity": "reaction energy with all the products on the surface, from the layer and the gas apart", "eV": {"r²SCAN+rVV10": 0.08, "optB88-vdW": -0.1, "rev-vdW-DF2": 0.13}, "agreement": "The slab's 3 methods with dispersion disagree on the sign, and span 0.23 eV, about a value near zero."}, {"quantity": "reaction energy with its last product in the gas, from the layer and the gas apart", "eV": {"r²SCAN+rVV10": 0.23, "optB88-vdW": 0.1, "rev-vdW-DF2": 0.27}, "agreement": "The slab's 3 methods with dispersion agree on the sign, and span 0.17 eV, or 74% of r²SCAN+rVV10's value."}], "states": [{"state": "the reaction's top", "energy_eV": 0.71, "lengths_Å": {"Ru225–S187": 3.12, "Ru225–C236": 2.72}, "height_of_its_Ru_above_the_undisturbed_layer's_highest_heavy_atom_Å": 0.3, "bonded_neighbours_Å": {"S187": "C186 1.83, Ti138 2.50", "Ru225": "C240 1.84, C238 1.89, C227 2.08, C229 2.14, C228 2.25, C226 2.33", "C236": "O237 1.14"}, "bader_charges_e": {"S187": -0.49, "Ru225": 0.87, "C236": 1.12}, "work_function_eV": 3.85, "dipole_e_Å": -1.29}, {"state": "the products on the surface", "energy_eV": 0.08, "lengths_Å": {"Ru225–S187": 2.53, "Ru225–C236": 6.51}, "height_of_its_Ru_above_the_undisturbed_layer's_highest_heavy_atom_Å": -0.2, "bonded_neighbours_Å": {"S187": "C186 1.83, Ru225 2.53, Ti138 2.62", "Ru225": "C240 1.82, C238 1.88, C227 2.08, C229 2.20, C228 2.25, C226 2.28, S187 2.53", "C236": "O237 1.13"}, "bader_charges_e": {"S187": -0.49, "Ru225": 0.86, "C236": 1.21}, "work_function_eV": 3.96, "dipole_e_Å": -1.39}, {"state": "the surface without what leaves", "energy_eV": 0.23, "lengths_Å": {"Ru225–S187": 2.52}, "height_of_its_Ru_above_the_undisturbed_layer's_highest_heavy_atom_Å": -0.2, "bonded_neighbours_Å": {"S187": "C186 1.83, Ru225 2.52, Ti138 2.63", "Ru225": "C240 1.82, C238 1.88, C227 2.08, C229 2.20, C228 2.25, C226 2.28, S187 2.52"}, "bader_charges_e": {"S187": -0.49, "Ru225": 0.86}, "work_function_eV": 3.96, "dipole_e_Å": -1.39}], "positions_Å": {"the reaction's top": "Ti126 6.64 -0.01 12.33; Ti138 5.34 2.67 12.43; C186 6.98 3.79 15.22; S187 5.32 3.08 14.90; Ru225 5.57 0.97 17.18; C226 5.81 1.42 19.46; C227 6.80 0.62 18.82; C228 7.68 1.27 17.91; C229 6.33 -0.66 18.35; H230 5.05 0.94 20.07; H231 6.04 2.45 19.69; H232 8.40 0.67 17.36; H233 7.95 2.31 18.09; H234 7.02 -1.29 17.81; H235 5.58 -1.18 18.93; C236 4.24 3.22 17.93; O237 3.29 3.34 18.53; C238 3.79 0.36 17.28; O239 2.75 -0.10 17.50; C240 6.05 0.35 15.51; O241 6.47 -0.12 14.53"}, "notes_on_the_results": {"doubts": ["Its saddle wasn't followed down to the reactants and the products."]}}], "not_searched": ["The clean face's reaction Ru(tmm)(CO)₃ → C₇H₅O₃Ru* + H*, by C–H scission, with the H going to the face's N wasn't searched here.", "The clean face's reaction Ru(tmm)(CO)₃ → RuC₇H₆O₃*, with new covalent bonds wasn't searched here."], "rates": {"celsius": [150, 250, 350], "gas_pressure_Pa": 10, "log10_collisions_with_a_site_per_second": [4.2, 4.2, 4.1], "the_whole_molecule": {"vibrations": "estimated", "entropy_of_adsorption_J_per_mol_K_at_250_C_and_1_bar": -181, "desorption": {"log10_prefactor_per_second_at_250_C": 17.4, "arrhenius_activation_energy_eV_at_250_C": {"r²SCAN+rVV10": 0.99, "rev-vdW-DF2": 0.77, "optB88-vdW": 1.08}, "log10_rate_constant_per_second": {"r²SCAN+rVV10": [5.6, 7.9, 9.4], "rev-vdW-DF2": [8.2, 10.0, 11.1], "optB88-vdW": [4.5, 7.0, 8.6], "spread": [3.7, 3.0, 2.5]}}, "log10_share_of_sites_taken_if_it_did_not_react": {"r²SCAN+rVV10": [-1.4, -3.7, -5.3], "rev-vdW-DF2": [-4.0, -5.8, -7.0], "optB88-vdW": [-0.4, -2.8, -4.5], "spread": [3.6, 3.0, 2.5]}}, "reactions": [{"equation": "Ru(tmm)(CO)₃ → Ru(tmm)(CO)₂* + CO*"}, {"equation": "[C₂H₅S]* + Ru(tmm)(CO)₃ → [C₂H₅S]Ru(tmm)(CO)₂* + CO, where the inhibitor's group is in square brackets", "vibrations": "estimated", "over_its_transition_state_from_the_bound_molecule": {"log10_prefactor_per_second_at_250_C": 12.1, "arrhenius_activation_energy_eV_at_250_C": {"r²SCAN+rVV10": 1.75, "rev-vdW-DF2": 1.57, "optB88-vdW": 1.64}, "log10_rate_constant_per_second": {"r²SCAN+rVV10": [-8.7, -4.8, -2.0], "rev-vdW-DF2": [-6.5, -3.0, -0.5], "optB88-vdW": [-7.4, -3.7, -1.1], "spread": [2.2, 1.8, 1.5]}}, "log10_reverse_rate_constant_per_second": {"r²SCAN+rVV10": [5.1, 6.5, 7.5], "rev-vdW-DF2": [5.3, 6.7, 7.6], "optB88-vdW": [5.4, 6.8, 7.7], "spread": [0.3, 0.3, 0.2]}, "desorption_of_its_by_product": "at once", "log10_chance_that_a_colliding_molecule_reacts_before_it_leaves": {"r²SCAN+rVV10": [-14.4, -12.7, -11.5], "rev-vdW-DF2": [-14.7, -12.9, -11.7], "optB88-vdW": [-11.9, -10.7, -9.8], "spread": [2.8, 2.2, 1.9]}, "log10_rate_per_site_per_second_if_it_were_the_only_reaction": {"r²SCAN+rVV10": [-10.2, -8.5, -7.3], "rev-vdW-DF2": [-10.5, -8.8, -7.5], "optB88-vdW": [-7.9, -6.5, -5.6], "spread": [2.6, 2.3, 1.9]}}]}}, "run_times": ["annealing of the layer with the learned potential PET-MAD and D3(BJ), 2 runs (224 to 232 atoms): 470 to 488 s each on 16 vCPUs (Intel Xeon).", "search for the precursor's poses on the layer with the learned potential PET-MAD and D3(BJ), 2 runs (241 to 249 atoms): 847 to 1,061 s each on 16 vCPUs (AMD EPYC, Intel Xeon).", "search for the precursor's reaction in the layer with the learned potential PET-MAD and D3(BJ), 4 runs (241 to 249 atoms): 3,300 to 4,659 s each on 16 vCPUs (AMD EPYC, Intel Xeon).", "r²SCAN+rVV10 relaxation of a molecule in the DFT code, with the learned potential PET-MAD choosing the steps, 2 runs (2 to 17 atoms): 14 to 42 s each on 8 vCPUs (AMD EPYC).", "r²SCAN+rVV10 single point of a molecule in the DFT code, with a search for lower electronic states, 2 runs (2 to 17 atoms): 18 to 45 s each on 8 vCPUs (AMD EPYC).", "r²SCAN+rVV10 relaxation, with the learned potential PET-MAD choosing the steps, 7 runs (247 to 249 atoms): 345 to 1,373 s each on 32 vCPUs (AMD EPYC, Intel Xeon).", "anneals by molecular dynamics, and relaxations with a learned potential, and not DFT, 8 runs (241 to 249 atoms): 145 to 190 s each on one shared H100.", "r²SCAN+rVV10 relaxation, with the learned potential PET-MAD choosing the steps, 15 runs (224 to 241 atoms): 196 to 2,843 s each on 16 vCPUs (AMD EPYC, Intel Xeon).", "r²SCAN+rVV10 single point, with a search for lower electronic states, 6 runs (232 to 241 atoms): 1,091 to 2,813 s each on 16 vCPUs (AMD EPYC, Intel Xeon).", "r²SCAN+rVV10 single point, with a search for lower electronic states, 10 runs (224 to 249 atoms): 519 to 2,289 s each on 32 vCPUs (AMD EPYC, Intel Xeon).", "r²SCAN+rVV10 search for a saddle in the DFT code, with the learned potential PET-MAD choosing the steps, 3 runs (249 atoms): 875 to 3,276 s each on 32 vCPUs (AMD EPYC, Intel Xeon).", "rev-vdW-DF2 single point, with a search for lower electronic states, 10 runs (224 to 241 atoms): 357 to 1,775 s each on 16 vCPUs (AMD EPYC, Intel Xeon).", "optB88-vdW single point, with a search for lower electronic states, 10 runs (224 to 241 atoms): 550 to 2,090 s each on 16 vCPUs (AMD EPYC, Intel Xeon).", "rev-vdW-DF2 single point of a molecule in the DFT code, with a search for lower electronic states, 2 runs (2 to 17 atoms): 12 to 36 s each on 8 vCPUs (AMD EPYC).", "optB88-vdW single point of a molecule in the DFT code, with a search for lower electronic states, 2 runs (2 to 17 atoms): 10 to 38 s each on 8 vCPUs (AMD EPYC).", "rev-vdW-DF2 single point, with a search for lower electronic states, 6 runs (247 to 249 atoms): 234 to 944 s each on 32 vCPUs (AMD EPYC, Intel Xeon).", "optB88-vdW single point, with a search for lower electronic states, 6 runs (247 to 249 atoms): 398 to 955 s each on 32 vCPUs (AMD EPYC, Intel Xeon).", "a run of the DFT code that needed more memory, 4 runs (224 to 241 atoms): 1,321 to 2,085 s each on 16 vCPUs (AMD EPYC, Intel Xeon).", "r²SCAN+rVV10 search for a saddle in the DFT code, with the learned potential PET-MAD choosing the steps, 4 runs (241 atoms): 1,627 to 9,426 s each on 16 vCPUs (AMD EPYC, Intel Xeon).", "search for the precursor's way in between the inhibitors with the learned potential PET-MAD and D3(BJ), 2 runs (241 to 249 atoms): 1,617 to 1,643 s each on 16 vCPUs (Intel Xeon)."]}